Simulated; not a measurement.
{"subject": "A step of wet etching: the Si–N bond of Si(NHSiH₃)₂F–NHSiH₃, attacked in water by HF with HCl, with 3 further water molecules", "context": "The cluster is a free molecule that stands for one site of silicon nitride, with no lattice to hold it. The etchant is met in HF–HCl cleans. Clusters and etchants are crossed systematically, so this needn't be a workable etch, and one step's rate isn't a film's etch rate.", "cluster_smiles": "F[Si:1](N[SiH3])(N[SiH3])[NH:2][SiH3]", "etchant_smiles": "[FH:3].Cl", "numbered_atoms": "1 is the centre, 2 leaves it, and 3 or an atom like it attacks. Protons on N, O, S and halogens are free to move, so the names are of the starting forms.", "total_charge": 0, "method": {"search": "A learned potential (OrbMol-v2), with a correction for the solvent that we fitted to DFT, searched at random for the complexes, intermediates and saddles, with protons passing directly or by way of the other molecules. It kept only paths on which the named etchant breaks the named bond, though a water may bind the centre too, and which leave the cluster's other bonds whole. So an attack by another of the molecules, on another bond or on a capping group may be faster. Most of that search ran on a quicker network that we taught to copy the potential, which then refined the lowest. All structures are closed shells, so no path by way of radicals, or of the solid's own electrons and holes, was searched.", "structures_and_vibrations": "B3LYP-D4 in PySCF, in a C-PCM continuum of water with SMD's radii (but at least 2 Å for metals), then converged the lowest candidates, followed each saddle downhill to both its ends by relaxations in short steps, and gave the vibrations, by differences of its forces. Its basis is def2-SVP on H to F, and def2-TZVP on heavier atoms without the main groups' f functions, with diffuse functions on N, chalcogens and halogens. Every structure, vibration and energy here is from DFT or beyond. ", "energies": "Final energies are single points by PySCF, in the def2-TZVPD basis with density fitting, in SMD's continuum of water at 25 °C, with SMD18's radii for Br and I and at least 2 Å for each metal. Elements past Kr have def2's scalar-relativistic core potentials, and there is no other relativity, no spin–orbit coupling and no counterpoise correction. The second continuum is C-PCM, with 1.2 times the van der Waals radii (1.32 Å for H, and at least 2.4 Å for metals) and no surface tensions. The values in a vacuum are on the same structures. There most ions with two or more negative charges don't bind their last electrons, which only the basis holds in. CCSD(T) is a composite estimate of its basis limit in a vacuum, with ωB97M-V's solvation energy added: Hartree–Fock in quadruple zeta, MP2's correlation extrapolated from triple and quadruple zeta (both by PySCF), and Psi4's DLPNO-CCSD(T) less its local MP2 in triple zeta, with its normal cut-offs, but for a tight one on pairs and looser ones on triples. The bases are jun-cc-pV(n+d)Z for H, B to F and Al to Cl, cc-pwCVnZ for the d block, and aug-cc-pwCVnZ less its highest diffuse shell for the heavier p block, with core potentials from Cu on. The d block's outer cores and the heavier p block's d shells are correlated, and other cores are frozen. On 14 small reactions of ours, the local approximation was 0.014 eV (0.6% of their mean size) from canonical CCSD(T) on average, and at most 0.04 eV (3%), and bound every complex a little too weakly.", "charges_and_bond_orders": "Charges, Wiberg's bond orders (both in intrinsic atomic orbitals) and frontier levels are ωB97M-V's in SMD. Atoms are numbered by their lines in that point's own structure, and angles are in degrees.", "free_energies": "A free energy adds to each method's energy the zero-point and thermal terms of a rigid rotor and harmonic oscillator, with Grimme's free-rotor entropy for soft modes, at 1 mol/L. Each state is the lowest arrangement that was found for it, with no symmetry number or entropy of conformers, so values are for one bond. Changes of conformer and of hydrogen bonds, the moves of protons away from an intermediate's centre or within the reactants' and products' complexes, and a metal's uptake of water are all taken to be fast.", "barriers_and_rates": "The barrier is the largest rise in free energy along the path, from the separate reactants, their complex, or any intermediate that is reached before that rise's top. B3LYP-D4, with estimated thermal terms, judges which minima off the path are so reached. But where such a minimum seemed deep enough to raise the barrier, and its way in lay within about 30 kJ/mol of that top, ωB97M-V at 25 °C settles it for all methods. Every method's barrier is along the path that is lowest by ωB97M-V, which needn't be its own lowest. Rates are Eyring's, with no tunnelling or recrossing. The continuum is that of pure water at 25 °C at every temperature, which is a rough stand-in for a hot or concentrated bath, and its own entropy is counted in the energy. Bringing molecules together costs a gas's entropy here, so a barrier from the separate reactants probably grows too fast with temperature, by roughly 15 kJ/mol in 100 K, and these rates give no reliable activation energy."}, "known_errors": "These calculations missed their check against measurements, in every method. On 31 measured rates of molecules in water, ωB97M-V's barriers are 13 kJ/mol (17%) off on average, which is over a hundredfold in rate. It orders 49 of 53 clearly different pairs of molecules' rates rightly, but its differences are about as far off as the measured ones are large. Against 19 etch rates of Si, Ge and their compounds, each taken as one site's barrier, it's 27 kJ/mol (30%) off, and orders only 16 of 21 clear pairs rightly, so it doesn't predict selectivities. Its 22 activation energies are 30 kJ/mol (51%) too low on average. No molecule tested an oxidation, fluoride's attack on Si, or any bond of Si or Ge but Si–O, and nothing tested HfO₂, ZrO₂, a low-k film or any III–V compound but AlN. For Si–N bonds, ωB97M-V's barriers are 38 kJ/mol (40%) too low on average against six etch rates of silicon nitride, and they wrongly make it faster than silica in dilute HF. In our own tests, three new searches in place of the one, with an earlier and less thorough way of following them up, moved 102 barriers by 4 kJ/mol (6%) on average, 13 of them by over 10, and by at most 26. Converging and vibrating the structures again in a triple-zeta basis on every atom moved 21 smaller cases' barriers by 1.2 kJ/mol (1.4%) on average, and by at most 4. The forces leave out the grid's response. Adding it, on a finer grid, moved 34 structures' free energies by 0.3 kJ/mol on average (0.4% of a typical barrier), and by at most 3.", "separate_reactants": {"about": "The zero of every level is the cluster alone at 1 mol/L, and the etchant together with its waters at 1 mol/L, each in the continuum. That leaves out the coming together of Cl⁻, H₃O⁺ and HF from a dilute bath, whose free energy is +45 kJ/mol by ωB97M-V at 1 mol/L, from three waters round each.", "cluster": {"centre": "Si2", "centre's_charge": 1.86, "centre's_neighbours": [{"atoms": "Si2–N7", "group": "NH(Si), which leaves", "length_ang": 1.703, "bond_order": 0.79, "charge": -1.2, "hydrogen_bonds_accepted": 0}, {"atoms": "Si2–F1", "group": "F", "length_ang": 1.627, "bond_order": 0.61, "charge": -0.59, "hydrogen_bonds_accepted": 0, "angle_from_the_leaving_atom": 109}, {"atoms": "Si2–N3", "group": "NH(Si)", "length_ang": 1.703, "bond_order": 0.79, "charge": -1.2, "hydrogen_bonds_accepted": 0, "angle_from_the_leaving_atom": 111}, {"atoms": "Si2–N5", "group": "NH(Si)", "length_ang": 1.704, "bond_order": 0.79, "charge": -1.2, "hydrogen_bonds_accepted": 0, "angle_from_the_leaving_atom": 110}], "highest_filled_eV": -10.02, "lowest_empty_eV": 0.86}, "etchant_with_its_waters": {"molecules": "Cl⁻ + HF + H₃O⁺ + 2 H₂O", "highest_filled_eV": -9.801, "imaginary_modes_counted_as_real_per_cm": ["38i"]}}, "mechanism": "associative: the centre takes a new group, and the bond breaks afterwards", "lowest_path_found": [{"point": "the reactants' complex", "molecules": "Si₄H₁₃N₃F⁺ + HF + Cl⁻ + 3 H₂O", "free_energy_at_25_C_kJ_per_mol": {"ωB97M-V": 18.2, "PBE0-D3(BJ)": 16.8, "r²SCAN-D4": 19.8, "LC-ωPBE-D3(BJ)": 19.9}, "energy_without_thermal_terms_by_ωB97M-V_kJ_per_mol": -47.2, "centre": "Si2", "centre's_charge": 1.87, "centre's_neighbours": [{"atoms": "Si2–N7", "group": "NH₂(Si), which leaves", "length_ang": 1.814, "bond_order": 0.58, "charge": -0.98, "hydrogen_bonds_accepted": 0}, {"atoms": "Si2–F1", "group": "F", "length_ang": 1.612, "bond_order": 0.63, "charge": -0.57, "hydrogen_bonds_accepted": 0, "angle_from_the_leaving_atom": 100}, {"atoms": "Si2–N3", "group": "NH(Si)", "length_ang": 1.685, "bond_order": 0.85, "charge": -1.19, "hydrogen_bonds_accepted": 0, "angle_from_the_leaving_atom": 111}, {"atoms": "Si2–N5", "group": "NH(Si)", "length_ang": 1.674, "bond_order": 0.89, "charge": -1.19, "hydrogen_bonds_accepted": 0, "angle_from_the_leaving_atom": 107}]}, {"point": "saddle 1", "what": "Between the two ends of its descents, Si2–F9 forms.", "unstable_mode_per_cm": "71i", "that_mode_mostly_changes": ["Si2–F9"], "free_energy_at_25_C_kJ_per_mol": {"ωB97M-V": 25.3, "PBE0-D3(BJ)": 32.7, "r²SCAN-D4": 27.8, "LC-ωPBE-D3(BJ)": 29.8, "ωB97M-V in C-PCM": 28.7}, "energy_without_thermal_terms_by_ωB97M-V_kJ_per_mol": -44.9, "centre": "Si2", "centre's_charge": 1.87, "centre's_neighbours": [{"atoms": "Si2–N7", "group": "NH₂(Si), which leaves", "length_ang": 1.82, "bond_order": 0.56, "charge": -0.96, "hydrogen_bonds_accepted": 0}, {"atoms": "Si2–F1", "group": "F", "length_ang": 1.621, "bond_order": 0.62, "charge": -0.58, "hydrogen_bonds_accepted": 0, "angle_from_the_leaving_atom": 99}, {"atoms": "Si2–N3", "group": "NH(Si)", "length_ang": 1.684, "bond_order": 0.85, "charge": -1.19, "hydrogen_bonds_accepted": 0, "angle_from_the_leaving_atom": 109}, {"atoms": "Si2–N5", "group": "NH(Si)", "length_ang": 1.683, "bond_order": 0.85, "charge": -1.18, "hydrogen_bonds_accepted": 0, "angle_from_the_leaving_atom": 113}, {"atoms": "Si2–F9", "group": "F", "length_ang": 2.744, "bond_order": 0.05, "charge": -0.64, "hydrogen_bonds_accepted": 2, "angle_from_the_leaving_atom": 69}]}, {"point": "intermediate 1", "what": "an adduct", "molecules": "Si₄H₁₃N₃F₂ + Cl⁻ + H₃O⁺ + 2 H₂O", "free_energy_at_25_C_kJ_per_mol": {"ωB97M-V": -19.6, "PBE0-D3(BJ)": -9.4, "r²SCAN-D4": -16.7, "LC-ωPBE-D3(BJ)": -12.9, "ωB97M-V in C-PCM": -12.3}, "energy_without_thermal_terms_by_ωB97M-V_kJ_per_mol": -104.3, "note": "It's the same molecule as intermediate 6, but for its conformer and any protons away from the centre, with a like group named as the one that leaves. So no saddle need be crossed between them.", "centre": "Si2", "centre's_charge": 1.83, "centre's_neighbours": [{"atoms": "Si2–N7", "group": "NH₂(Si), which leaves", "length_ang": 1.876, "bond_order": 0.51, "charge": -0.94, "hydrogen_bonds_accepted": 0}, {"atoms": "Si2–F1", "group": "F", "length_ang": 1.729, "bond_order": 0.45, "charge": -0.62, "hydrogen_bonds_accepted": 0, "angle_from_the_leaving_atom": 87}, {"atoms": "Si2–N3", "group": "NH(Si)", "length_ang": 1.717, "bond_order": 0.8, "charge": -1.18, "hydrogen_bonds_accepted": 0, "angle_from_the_leaving_atom": 116}, {"atoms": "Si2–N5", "group": "NH(Si)", "length_ang": 1.717, "bond_order": 0.79, "charge": -1.17, "hydrogen_bonds_accepted": 0, "angle_from_the_leaving_atom": 115}, {"atoms": "Si2–F9", "group": "F", "length_ang": 1.754, "bond_order": 0.45, "charge": -0.6, "hydrogen_bonds_accepted": 1, "angle_from_the_leaving_atom": 87}]}, {"point": "saddle 2", "what": "Between the two ends of its descents, H18 moves from O11 to N5.", "unstable_mode_per_cm": "962i", "that_mode_mostly_changes": ["N5–H18", "O11–H18"], "free_energy_at_25_C_kJ_per_mol": {"ωB97M-V": -14.3, "PBE0-D3(BJ)": -9.1, "r²SCAN-D4": -16.3, "LC-ωPBE-D3(BJ)": -11.3, "ωB97M-V in C-PCM": -9.9}, "energy_without_thermal_terms_by_ωB97M-V_kJ_per_mol": -95.7, "centre": "Si2", "centre's_charge": 1.85, "centre's_neighbours": [{"atoms": "Si2–N7", "group": "NH₂(Si), which leaves", "length_ang": 1.863, "bond_order": 0.54, "charge": -0.93, "hydrogen_bonds_accepted": 0}, {"atoms": "Si2–F1", "group": "F", "length_ang": 1.728, "bond_order": 0.45, "charge": -0.61, "hydrogen_bonds_accepted": 1, "angle_from_the_leaving_atom": 88}, {"atoms": "Si2–N3", "group": "NH(Si)", "length_ang": 1.709, "bond_order": 0.82, "charge": -1.17, "hydrogen_bonds_accepted": 0, "angle_from_the_leaving_atom": 117}, {"atoms": "Si2–N5", "group": "NH(Si)", "length_ang": 1.795, "bond_order": 0.65, "charge": -1.06, "hydrogen_bonds_accepted": 1, "angle_from_the_leaving_atom": 115}, {"atoms": "Si2–F9", "group": "F", "length_ang": 1.696, "bond_order": 0.51, "charge": -0.64, "hydrogen_bonds_accepted": 0, "angle_from_the_leaving_atom": 88}], "other_changing_bonds": [{"atoms": "N5–H18", "length_ang": 1.317, "bond_order": 0.4}, {"atoms": "O11–H18", "length_ang": 1.208, "bond_order": 0.43}]}, {"point": "intermediate 2", "what": "an adduct", "molecules": "Si₄H₁₄N₃F₂⁺ + Cl⁻ + 3 H₂O", "free_energy_at_25_C_kJ_per_mol": {"ωB97M-V": -31.0, "PBE0-D3(BJ)": -19.6, "r²SCAN-D4": -23.4, "LC-ωPBE-D3(BJ)": -24.4, "ωB97M-V in C-PCM": -32.9}, "energy_without_thermal_terms_by_ωB97M-V_kJ_per_mol": -114.7, "centre": "Si2", "centre's_charge": 1.86, "centre's_neighbours": [{"atoms": "Si2–N7", "group": "NH₂(Si), which leaves", "length_ang": 1.843, "bond_order": 0.56, "charge": -0.95, "hydrogen_bonds_accepted": 0}, {"atoms": "Si2–F1", "group": "F", "length_ang": 1.688, "bond_order": 0.52, "charge": -0.64, "hydrogen_bonds_accepted": 0, "angle_from_the_leaving_atom": 89}, {"atoms": "Si2–N3", "group": "NH(Si)", "length_ang": 1.703, "bond_order": 0.85, "charge": -1.16, "hydrogen_bonds_accepted": 0, "angle_from_the_leaving_atom": 122}, {"atoms": "Si2–N5", "group": "NH₂(Si)", "length_ang": 1.853, "bond_order": 0.56, "charge": -0.95, "hydrogen_bonds_accepted": 0, "angle_from_the_leaving_atom": 113}, {"atoms": "Si2–F9", "group": "F", "length_ang": 1.706, "bond_order": 0.47, "charge": -0.62, "hydrogen_bonds_accepted": 0, "angle_from_the_leaving_atom": 88}]}, {"point": "saddle 3", "what": "Between the two ends of its descents, Si2–O11 forms.", "unstable_mode_per_cm": "90i", "that_mode_mostly_changes": ["Si2–O11"], "free_energy_at_25_C_kJ_per_mol": {"ωB97M-V": -19.0, "PBE0-D3(BJ)": -0.9, "r²SCAN-D4": -8.1, "LC-ωPBE-D3(BJ)": -10.2, "ωB97M-V in C-PCM": -18.5}, "energy_without_thermal_terms_by_ωB97M-V_kJ_per_mol": -103.9, "centre": "Si2", "centre's_charge": 1.87, "centre's_neighbours": [{"atoms": "Si2–N7", "group": "NH₂(Si), which leaves", "length_ang": 1.879, "bond_order": 0.54, "charge": -0.92, "hydrogen_bonds_accepted": 0}, {"atoms": "Si2–F1", "group": "F", "length_ang": 1.672, "bond_order": 0.53, "charge": -0.61, "hydrogen_bonds_accepted": 0, "angle_from_the_leaving_atom": 87}, {"atoms": "Si2–N3", "group": "NH(Si)", "length_ang": 1.708, "bond_order": 0.78, "charge": -1.19, "hydrogen_bonds_accepted": 0, "angle_from_the_leaving_atom": 110}, {"atoms": "Si2–N5", "group": "NH₂(Si)", "length_ang": 1.89, "bond_order": 0.52, "charge": -0.93, "hydrogen_bonds_accepted": 0, "angle_from_the_leaving_atom": 141}, {"atoms": "Si2–F9", "group": "F", "length_ang": 1.676, "bond_order": 0.53, "charge": -0.62, "hydrogen_bonds_accepted": 0, "angle_from_the_leaving_atom": 87}, {"atoms": "Si2–O11", "group": "OH₂", "length_ang": 2.913, "bond_order": 0.07, "charge": -0.81, "hydrogen_bonds_accepted": 1, "angle_from_the_leaving_atom": 75}]}, {"point": "intermediate 3", "what": "an adduct", "molecules": "Si₄H₁₆N₃OF₂⁺ + Cl⁻ + 2 H₂O", "free_energy_at_25_C_kJ_per_mol": {"ωB97M-V": -55.2, "PBE0-D3(BJ)": -37.1, "r²SCAN-D4": -48.1, "LC-ωPBE-D3(BJ)": -48.5, "ωB97M-V in C-PCM": -54.7}, "energy_without_thermal_terms_by_ωB97M-V_kJ_per_mol": -148.3, "centre": "Si2", "centre's_charge": 1.83, "centre's_neighbours": [{"atoms": "Si2–N7", "group": "NH₂(Si), which leaves", "length_ang": 1.962, "bond_order": 0.46, "charge": -0.92, "hydrogen_bonds_accepted": 0}, {"atoms": "Si2–F1", "group": "F", "length_ang": 1.691, "bond_order": 0.5, "charge": -0.61, "hydrogen_bonds_accepted": 0, "angle_from_the_leaving_atom": 90}, {"atoms": "Si2–N3", "group": "NH(Si)", "length_ang": 1.763, "bond_order": 0.68, "charge": -1.2, "hydrogen_bonds_accepted": 0, "angle_from_the_leaving_atom": 94}, {"atoms": "Si2–N5", "group": "NH₂(Si)", "length_ang": 1.968, "bond_order": 0.44, "charge": -0.92, "hydrogen_bonds_accepted": 0, "angle_from_the_leaving_atom": 173}, {"atoms": "Si2–F9", "group": "F", "length_ang": 1.684, "bond_order": 0.51, "charge": -0.62, "hydrogen_bonds_accepted": 0, "angle_from_the_leaving_atom": 90}, {"atoms": "Si2–O11", "group": "OH₂", "length_ang": 1.868, "bond_order": 0.43, "charge": -0.71, "hydrogen_bonds_accepted": 0, "angle_from_the_leaving_atom": 88}]}, {"point": "saddle 4", "what": "Between the two ends of its descents, H31 moves from O11 to O12.", "unstable_mode_per_cm": "463i", "that_mode_mostly_changes": ["O12–H31", "O11–H31"], "free_energy_at_25_C_kJ_per_mol": {"ωB97M-V": -39.3, "PBE0-D3(BJ)": -25.8, "r²SCAN-D4": -35.4, "LC-ωPBE-D3(BJ)": -37.2, "ωB97M-V in C-PCM": -36.0}, "energy_without_thermal_terms_by_ωB97M-V_kJ_per_mol": -124.3, "note": "By ωB97M-V, with the thermal terms, it lies under a neighbouring minimum, and so is no barrier from that side.", "centre": "Si2", "centre's_charge": 1.83, "centre's_neighbours": [{"atoms": "Si2–N7", "group": "NH₂(Si), which leaves", "length_ang": 1.985, "bond_order": 0.43, "charge": -0.92, "hydrogen_bonds_accepted": 0}, {"atoms": "Si2–F1", "group": "F", "length_ang": 1.7, "bond_order": 0.49, "charge": -0.61, "hydrogen_bonds_accepted": 0, "angle_from_the_leaving_atom": 88}, {"atoms": "Si2–N3", "group": "NH(Si)", "length_ang": 1.769, "bond_order": 0.67, "charge": -1.2, "hydrogen_bonds_accepted": 0, "angle_from_the_leaving_atom": 93}, {"atoms": "Si2–N5", "group": "NH₂(Si)", "length_ang": 1.954, "bond_order": 0.46, "charge": -0.92, "hydrogen_bonds_accepted": 0, "angle_from_the_leaving_atom": 172}, {"atoms": "Si2–F9", "group": "F", "length_ang": 1.708, "bond_order": 0.51, "charge": -0.64, "hydrogen_bonds_accepted": 0, "angle_from_the_leaving_atom": 86}, {"atoms": "Si2–O11", "group": "OH₂", "length_ang": 1.814, "bond_order": 0.48, "charge": -0.75, "hydrogen_bonds_accepted": 0, "angle_from_the_leaving_atom": 90}], "other_changing_bonds": [{"atoms": "O11–H31", "length_ang": 1.188, "bond_order": 0.43}, {"atoms": "O12–H31", "length_ang": 1.226, "bond_order": 0.4}]}, {"point": "intermediate 4", "what": "an adduct", "molecules": "Si₄H₁₅N₃OF₂ + Cl⁻ + H₃O⁺ + H₂O", "free_energy_at_25_C_kJ_per_mol": {"ωB97M-V": -37.4, "PBE0-D3(BJ)": -23.9, "r²SCAN-D4": -33.1, "LC-ωPBE-D3(BJ)": -35.0, "ωB97M-V in C-PCM": -32.8}, "energy_without_thermal_terms_by_ωB97M-V_kJ_per_mol": -129.2, "centre": "Si2", "centre's_charge": 1.83, "centre's_neighbours": [{"atoms": "Si2–N7", "group": "NH₂(Si), which leaves", "length_ang": 1.979, "bond_order": 0.43, "charge": -0.92, "hydrogen_bonds_accepted": 0}, {"atoms": "Si2–F1", "group": "F", "length_ang": 1.709, "bond_order": 0.49, "charge": -0.63, "hydrogen_bonds_accepted": 0, "angle_from_the_leaving_atom": 89}, {"atoms": "Si2–N3", "group": "NH(Si)", "length_ang": 1.781, "bond_order": 0.64, "charge": -1.18, "hydrogen_bonds_accepted": 0, "angle_from_the_leaving_atom": 93}, {"atoms": "Si2–N5", "group": "NH₂(Si)", "length_ang": 1.975, "bond_order": 0.44, "charge": -0.92, "hydrogen_bonds_accepted": 0, "angle_from_the_leaving_atom": 172}, {"atoms": "Si2–F9", "group": "F", "length_ang": 1.719, "bond_order": 0.49, "charge": -0.63, "hydrogen_bonds_accepted": 0, "angle_from_the_leaving_atom": 86}, {"atoms": "Si2–O11", "group": "OH", "length_ang": 1.764, "bond_order": 0.54, "charge": -0.84, "hydrogen_bonds_accepted": 1, "angle_from_the_leaving_atom": 90}]}, {"point": "saddle 5", "what": "Between the two ends of its descents, H30 moves from O12 to O13 and H32 moves from O13 to N3.", "unstable_mode_per_cm": "686i", "that_mode_mostly_changes": ["O12–H30", "O13–H30"], "free_energy_at_25_C_kJ_per_mol": {"ωB97M-V": -18.7, "PBE0-D3(BJ)": -9.3, "r²SCAN-D4": -24.5, "LC-ωPBE-D3(BJ)": -16.6, "ωB97M-V in C-PCM": -16.7}, "energy_without_thermal_terms_by_ωB97M-V_kJ_per_mol": -111.4, "centre": "Si2", "centre's_charge": 1.81, "centre's_neighbours": [{"atoms": "Si2–N7", "group": "NH₂(Si), which leaves", "length_ang": 1.97, "bond_order": 0.44, "charge": -0.91, "hydrogen_bonds_accepted": 0}, {"atoms": "Si2–F1", "group": "F", "length_ang": 1.712, "bond_order": 0.49, "charge": -0.63, "hydrogen_bonds_accepted": 0, "angle_from_the_leaving_atom": 87}, {"atoms": "Si2–N3", "group": "NH(Si)", "length_ang": 1.829, "bond_order": 0.61, "charge": -1.13, "hydrogen_bonds_accepted": 1, "angle_from_the_leaving_atom": 91}, {"atoms": "Si2–N5", "group": "NH₂(Si)", "length_ang": 1.965, "bond_order": 0.45, "charge": -0.92, "hydrogen_bonds_accepted": 0, "angle_from_the_leaving_atom": 176}, {"atoms": "Si2–F9", "group": "F", "length_ang": 1.724, "bond_order": 0.48, "charge": -0.61, "hydrogen_bonds_accepted": 0, "angle_from_the_leaving_atom": 88}, {"atoms": "Si2–O11", "group": "OH", "length_ang": 1.742, "bond_order": 0.58, "charge": -0.88, "hydrogen_bonds_accepted": 1, "angle_from_the_leaving_atom": 91}], "other_changing_bonds": [{"atoms": "N3–H32", "length_ang": 1.583, "bond_order": 0.21}, {"atoms": "O12–H30", "length_ang": 1.253, "bond_order": 0.38}, {"atoms": "O13–H30", "length_ang": 1.177, "bond_order": 0.46}, {"atoms": "O13–H32", "length_ang": 1.057, "bond_order": 0.62}]}, {"point": "intermediate 5", "what": "an adduct", "molecules": "Si₄H₁₆N₃OF₂⁺ + Cl⁻ + 2 H₂O", "free_energy_at_25_C_kJ_per_mol": {"ωB97M-V": -81.4, "PBE0-D3(BJ)": -62.4, "r²SCAN-D4": -72.0, "LC-ωPBE-D3(BJ)": -75.8, "ωB97M-V in C-PCM": -83.9}, "energy_without_thermal_terms_by_ωB97M-V_kJ_per_mol": -180.8, "centre": "Si2", "centre's_charge": 1.83, "centre's_neighbours": [{"atoms": "Si2–N7", "group": "NH₂(Si), which leaves", "length_ang": 1.954, "bond_order": 0.46, "charge": -0.92, "hydrogen_bonds_accepted": 0}, {"atoms": "Si2–F1", "group": "F", "length_ang": 1.698, "bond_order": 0.5, "charge": -0.62, "hydrogen_bonds_accepted": 0, "angle_from_the_leaving_atom": 88}, {"atoms": "Si2–N3", "group": "NH₂(Si)", "length_ang": 1.928, "bond_order": 0.49, "charge": -0.94, "hydrogen_bonds_accepted": 0, "angle_from_the_leaving_atom": 89}, {"atoms": "Si2–N5", "group": "NH₂(Si)", "length_ang": 1.946, "bond_order": 0.47, "charge": -0.93, "hydrogen_bonds_accepted": 0, "angle_from_the_leaving_atom": 176}, {"atoms": "Si2–F9", "group": "F", "length_ang": 1.695, "bond_order": 0.51, "charge": -0.6, "hydrogen_bonds_accepted": 0, "angle_from_the_leaving_atom": 91}, {"atoms": "Si2–O11", "group": "OH", "length_ang": 1.716, "bond_order": 0.61, "charge": -0.9, "hydrogen_bonds_accepted": 1, "angle_from_the_leaving_atom": 91}]}, {"point": "saddle 6", "what": "Between the two ends of its descents, Si2–N7 breaks.", "unstable_mode_per_cm": "74i", "that_mode_mostly_changes": ["Si2–N7"], "free_energy_at_25_C_kJ_per_mol": {"ωB97M-V": -35.0, "PBE0-D3(BJ)": -19.9, "r²SCAN-D4": -27.1, "LC-ωPBE-D3(BJ)": -26.2, "ωB97M-V in C-PCM": -41.2}, "energy_without_thermal_terms_by_ωB97M-V_kJ_per_mol": -118.4, "centre": "Si2", "centre's_charge": 1.91, "centre's_neighbours": [{"atoms": "Si2–N7", "group": "NH₂(Si), which leaves", "length_ang": 3.004, "bond_order": 0.06, "charge": -1.03, "hydrogen_bonds_accepted": 0}, {"atoms": "Si2–F1", "group": "F", "length_ang": 1.675, "bond_order": 0.54, "charge": -0.6, "hydrogen_bonds_accepted": 0, "angle_from_the_leaving_atom": 83}, {"atoms": "Si2–N3", "group": "NH₂(Si)", "length_ang": 1.879, "bond_order": 0.53, "charge": -0.93, "hydrogen_bonds_accepted": 0, "angle_from_the_leaving_atom": 73}, {"atoms": "Si2–N5", "group": "NH₂(Si)", "length_ang": 1.912, "bond_order": 0.49, "charge": -0.95, "hydrogen_bonds_accepted": 0, "angle_from_the_leaving_atom": 88}, {"atoms": "Si2–F9", "group": "F", "length_ang": 1.627, "bond_order": 0.59, "charge": -0.59, "hydrogen_bonds_accepted": 0, "angle_from_the_leaving_atom": 173}, {"atoms": "Si2–O11", "group": "OH", "length_ang": 1.658, "bond_order": 0.74, "charge": -0.88, "hydrogen_bonds_accepted": 0, "angle_from_the_leaving_atom": 75}], "other_imaginary_modes_counted_as_real_per_cm": ["18i"]}, {"point": "the products' complex", "molecules": "Si₃H₁₀N₂OF₂ + SiH₆N⁺ + Cl⁻ + 2 H₂O", "free_energy_at_25_C_kJ_per_mol": {"ωB97M-V": -80.0, "PBE0-D3(BJ)": -68.3, "r²SCAN-D4": -74.9, "LC-ωPBE-D3(BJ)": -72.2, "ωB97M-V in C-PCM": -82.3}, "energy_without_thermal_terms_by_ωB97M-V_kJ_per_mol": -162.0, "centre": "Si2", "centre's_charge": 1.89, "centre's_neighbours": [{"atoms": "Si2–N7", "group": "NH₃(Si), which leaves", "length_ang": 3.861, "bond_order": 0, "charge": -0.79, "hydrogen_bonds_accepted": 0}, {"atoms": "Si2–F1", "group": "F", "length_ang": 1.644, "bond_order": 0.58, "charge": -0.6, "hydrogen_bonds_accepted": 0}, {"atoms": "Si2–N3", "group": "NH(Si)", "length_ang": 1.721, "bond_order": 0.77, "charge": -1.18, "hydrogen_bonds_accepted": 0}, {"atoms": "Si2–N5", "group": "NH₂(Si)", "length_ang": 2.013, "bond_order": 0.41, "charge": -0.95, "hydrogen_bonds_accepted": 0}, {"atoms": "Si2–F9", "group": "F", "length_ang": 1.695, "bond_order": 0.51, "charge": -0.63, "hydrogen_bonds_accepted": 0}, {"atoms": "Si2–O11", "group": "OH", "length_ang": 1.657, "bond_order": 0.72, "charge": -0.9, "hydrogen_bonds_accepted": 1}], "imaginary_modes_counted_as_real_per_cm": ["9i"]}], "barrier": {"at_25_C_kJ_per_mol": {"ωB97M-V": 46.4, "PBE0-D3(BJ)": 42.6, "r²SCAN-D4": 45.0, "LC-ωPBE-D3(BJ)": 49.6, "ωB97M-V in C-PCM": 42.7}, "range_over_the_methods_kJ_per_mol": 7.0, "that_range_as_percent_of_ωB97M-V's_barrier": 15, "by_ωB97M-V_it_runs": "from intermediate 5 to saddle 6", "its_parts_by_ωB97M-V_kJ_per_mol": {"energy_in_a_vacuum": 50.1, "the_continuum": 12.3, "zero_point_energy": -11.4, "thermal_enthalpy": 2.4, "minus_T_times_entropy": -7.1}, "the_same_rise_by_the_structures'_B3LYP-D4_kJ_per_mol": 42.2}, "rates": [{"celsius": 25, "barrier_by_ωB97M-V_kJ_per_mol": 46.4, "log10_of_the_rate_per_second_with_1_mol_per_L_of_etchant_with_its_parts_together": {"ωB97M-V": 4.7, "PBE0-D3(BJ)": 5.3, "r²SCAN-D4": 4.9, "LC-ωPBE-D3(BJ)": 4.1, "ωB97M-V in C-PCM": 5.3}}, {"celsius": 80, "barrier_by_ωB97M-V_kJ_per_mol": 45.4, "log10_of_the_rate_per_second_with_1_mol_per_L_of_etchant_with_its_parts_together": {"ωB97M-V": 6.2, "PBE0-D3(BJ)": 6.5, "r²SCAN-D4": 6.4, "ωB97M-V in C-PCM": 6.7}}], "another_path": {"mechanism": "associative: the centre takes a new group, and the bond breaks afterwards", "points": ["the reactants' complex", {"point": "saddle 7", "what": "Between the two ends of its descents, Si2–F9 forms.", "unstable_mode_per_cm": "80i", "that_mode_mostly_changes": ["Si2–F9"], "free_energy_at_25_C_kJ_per_mol": {"ωB97M-V": 32.3, "PBE0-D3(BJ)": 37.1, "r²SCAN-D4": 32.7, "LC-ωPBE-D3(BJ)": 37.3, "ωB97M-V in C-PCM": 36.3}, "energy_without_thermal_terms_by_ωB97M-V_kJ_per_mol": -40.4, "centre": "Si2", "centre's_charge": 1.87, "centre's_neighbours": [{"atoms": "Si2–N7", "group": "NH(Si), which leaves", "length_ang": 1.695, "bond_order": 0.83, "charge": -1.18, "hydrogen_bonds_accepted": 1}, {"atoms": "Si2–F1", "group": "F", "length_ang": 1.617, "bond_order": 0.62, "charge": -0.57, "hydrogen_bonds_accepted": 0, "angle_from_the_leaving_atom": 106}, {"atoms": "Si2–N3", "group": "NH(Si)", "length_ang": 1.683, "bond_order": 0.85, "charge": -1.19, "hydrogen_bonds_accepted": 0, "angle_from_the_leaving_atom": 119}, {"atoms": "Si2–N5", "group": "NH₂(Si)", "length_ang": 1.821, "bond_order": 0.57, "charge": -0.95, "hydrogen_bonds_accepted": 0, "angle_from_the_leaving_atom": 113}, {"atoms": "Si2–F9", "group": "F", "length_ang": 2.731, "bond_order": 0.06, "charge": -0.64, "hydrogen_bonds_accepted": 1, "angle_from_the_leaving_atom": 76}]}, {"point": "intermediate 6", "what": "an adduct", "molecules": "Si₄H₁₃N₃F₂ + Cl⁻ + H₃O⁺ + 2 H₂O", "energy_without_thermal_terms_by_ωB97M-V_kJ_per_mol": -104.6, "note": "It's the same molecule as intermediate 1, but for its conformer and any protons away from the centre, with a like group named as the one that leaves. So no saddle need be crossed between them.", "centre": "Si2", "centre's_charge": 1.83, "centre's_neighbours": [{"atoms": "Si2–N7", "group": "NH(Si), which leaves", "length_ang": 1.737, "bond_order": 0.76, "charge": -1.16, "hydrogen_bonds_accepted": 1}, {"atoms": "Si2–F1", "group": "F", "length_ang": 1.725, "bond_order": 0.45, "charge": -0.61, "hydrogen_bonds_accepted": 0, "angle_from_the_leaving_atom": 90}, {"atoms": "Si2–N3", "group": "NH(Si)", "length_ang": 1.715, "bond_order": 0.81, "charge": -1.17, "hydrogen_bonds_accepted": 0, "angle_from_the_leaving_atom": 127}, {"atoms": "Si2–N5", "group": "NH₂(Si)", "length_ang": 1.879, "bond_order": 0.52, "charge": -0.93, "hydrogen_bonds_accepted": 0, "angle_from_the_leaving_atom": 117}, {"atoms": "Si2–F9", "group": "F", "length_ang": 1.745, "bond_order": 0.46, "charge": -0.61, "hydrogen_bonds_accepted": 1, "angle_from_the_leaving_atom": 91}]}, {"point": "saddle 8", "what": "Between the two ends of its descents, H26 moves from O13 to N7.", "unstable_mode_per_cm": "925i", "that_mode_mostly_changes": ["N7–H26", "O13–H26"], "free_energy_at_25_C_kJ_per_mol": {"ωB97M-V": -14.0, "PBE0-D3(BJ)": -9.9, "r²SCAN-D4": -17.3, "LC-ωPBE-D3(BJ)": -11.2, "ωB97M-V in C-PCM": -7.3}, "energy_without_thermal_terms_by_ωB97M-V_kJ_per_mol": -93.7, "centre": "Si2", "centre's_charge": 1.85, "centre's_neighbours": [{"atoms": "Si2–N7", "group": "NH(Si), which leaves", "length_ang": 1.795, "bond_order": 0.65, "charge": -1.07, "hydrogen_bonds_accepted": 1}, {"atoms": "Si2–F1", "group": "F", "length_ang": 1.717, "bond_order": 0.46, "charge": -0.62, "hydrogen_bonds_accepted": 0, "angle_from_the_leaving_atom": 90}, {"atoms": "Si2–N3", "group": "NH(Si)", "length_ang": 1.707, "bond_order": 0.84, "charge": -1.17, "hydrogen_bonds_accepted": 0, "angle_from_the_leaving_atom": 125}, {"atoms": "Si2–N5", "group": "NH₂(Si)", "length_ang": 1.869, "bond_order": 0.54, "charge": -0.93, "hydrogen_bonds_accepted": 0, "angle_from_the_leaving_atom": 114}, {"atoms": "Si2–F9", "group": "F", "length_ang": 1.71, "bond_order": 0.5, "charge": -0.62, "hydrogen_bonds_accepted": 1, "angle_from_the_leaving_atom": 90}], "other_changing_bonds": [{"atoms": "N7–H26", "length_ang": 1.337, "bond_order": 0.39}, {"atoms": "O13–H26", "length_ang": 1.194, "bond_order": 0.45}]}, "intermediate 2", "saddle 3", "intermediate 3", "saddle 4", "intermediate 4", "saddle 5", "intermediate 5", "saddle 6", "the products' complex"], "barrier_at_25_C_kJ_per_mol": {"ωB97M-V": 46.4, "PBE0-D3(BJ)": 42.6, "r²SCAN-D4": 45.0, "LC-ωPBE-D3(BJ)": 49.6, "ωB97M-V in C-PCM": 42.7}}, "net_reaction": {"about": "That bond's reaction with the neutral reagent, between separate molecules in the continuum with no explicit water, each at 1 mol/L but for water, which is pure. Against eight measured equilibria, ωB97M-V's net reactions are 28 kJ/mol (109%) too favourable for the four in which HF replaces a borate's OH, and 6 (47%) off on average for the rest. Against the NBS tables (Wagman et al., J. Phys. Chem. Ref. Data 11, Suppl. 2, 1982), ωB97M-V in SMD hydrates a lone HF 14 kJ/mol (43%) too weakly, and a water 4 kJ/mol (16%) too strongly, which by itself makes the side with HF too high.", "smiles": "F + F[Si](N[SiH3])(N[SiH3])N[SiH3] >> F[Si](F)(N[SiH3])N[SiH3] + N[SiH3]", "free_energy_at_25_C_kJ_per_mol": {"ωB97M-V": -67.5, "PBE0-D3(BJ)": -61.6, "r²SCAN-D4": -72.6, "LC-ωPBE-D3(BJ)": -59.2, "CCSD(T)": -67.9, "ωB97M-V in C-PCM": -68.1}, "energy_without_thermal_terms_by_ωB97M-V_kJ_per_mol": -60.4}, "other_saddles_or_held_points": {"about": "These are the structures' own B3LYP-D4 energies, with no thermal terms, above the reactants' complex. None is on the paths above.", "list": [{"between": ["intermediate 5", "an adduct"], "is_a_saddle": true, "energy_kJ_per_mol": -17.4, "changing_bonds_ang": ["N–H 1.45", "O–H 1.26", "O–H 1.12", "O–H 1.16"]}, {"between": ["the products' complex", "intermediate 3"], "is_a_saddle": true, "energy_kJ_per_mol": -16.0, "changing_bonds_ang": ["Si–N 3.03"]}, {"between": ["an adduct", "an adduct"], "is_a_saddle": true, "energy_kJ_per_mol": -15.1, "changing_bonds_ang": ["Si–O 2.84"]}, {"between": ["intermediate 5", "intermediate 3"], "is_a_saddle": true, "energy_kJ_per_mol": -12.8, "changing_bonds_ang": ["N–H 1.68", "O–H 1.57", "O–H 1.20", "O–H 1.02", "O–H 1.23", "O–H 1.03"]}, {"between": ["intermediate 6", "an adduct"], "is_a_saddle": true, "energy_kJ_per_mol": -12.7, "changing_bonds_ang": ["N–H 1.31", "O–H 1.21"]}]}, "starts_in_the_search": 10068, "series": ["SiF–NHSiH₃, with F or NHSiH₃ on the centre, in which what changes is the number of NHSiH₃ groups on the centre", "Si(NHSiH₃)₂F–NHSiH₃ with each etchant"], "structures_ang": {"the separate cluster": ["F 2.335 0.497 1.567", "Si 1.005 0.212 0.675", "N 0.763 -1.472 0.594", "Si -0.725 -2.318 0.884", "N 1.253 0.856 -0.883", "Si 0.947 0.055 -2.392", "N -0.323 0.971 1.425", "Si -1.495 1.994 0.653", "H 1.566 -2.056 0.354", "H -1.124 -2.294 2.315", "H -0.524 -3.727 0.468", "H -1.836 -1.725 0.099", "H 1.613 1.810 -0.951", "H 1.922 -1.033 -2.667", "H 1.054 1.072 -3.465", "H -0.410 -0.544 -2.410", "H -0.460 0.817 2.426", "H -0.924 3.302 0.241", "H -2.584 2.236 1.629", "H -2.053 1.347 -0.560"], "the reactants' complex": ["F -0.268 1.146 -2.556", "Si -0.574 1.134 -0.973", "N -0.700 2.741 -0.482", "Si -1.230 3.424 1.036", "N -1.829 0.128 -0.506", "Si -3.516 0.440 -0.204", "N 0.954 0.380 -0.353", "Si 2.495 1.363 -0.384", "F 0.556 -0.361 2.251", "Cl -1.487 -3.144 -0.405", "O 0.535 -2.693 1.892", "O 1.196 -2.116 -1.594", "O 2.771 -3.041 0.463", "H -0.372 3.426 -1.169", "H -0.126 4.178 1.679", "H -1.637 2.292 1.898", "H -2.374 4.343 0.828", "H -1.607 -0.884 -0.466", "H -3.734 1.901 -0.291", "H -4.368 -0.249 -1.205", "H -3.893 -0.045 1.145", "H 1.106 -0.533 -0.864", "H 3.594 0.394 -0.222", "H 2.400 2.306 0.744", "H 2.535 2.049 -1.689", "H 0.535 -1.444 2.107", "H 0.789 0.092 0.646", "H -0.166 -2.877 1.212", "H 1.398 -2.896 1.427", "H 1.283 -2.181 -2.557", "H 0.323 -2.523 -1.366", "H 2.346 -2.791 -0.391", "H 3.061 -3.959 0.348"], "saddle 1": ["F -0.800 1.615 -2.505", "Si -0.697 1.240 -0.932", "N -0.522 2.685 -0.085", "Si 0.201 3.155 1.432", "N -2.001 0.231 -0.594", "Si -2.984 0.120 0.842", "N 0.893 0.356 -0.959", "Si 2.347 1.081 -1.800", "F -0.004 0.372 1.577", "Cl 0.782 -2.457 -2.306", "O 0.284 -1.965 1.745", "O 2.481 -2.451 0.368", "O -1.175 -3.292 0.000", "H -0.921 3.482 -0.590", "H 0.302 4.636 1.347", "H 1.567 2.607 1.580", "H -0.617 2.833 2.623", "H -2.251 -0.422 -1.341", "H -2.620 -1.022 1.714", "H -2.878 1.382 1.602", "H -4.389 -0.083 0.406", "H 0.755 -0.608 -1.375", "H 2.463 2.470 -1.324", "H 2.066 0.999 -3.244", "H 3.497 0.250 -1.399", "H 0.119 -0.849 1.681", "H 1.097 0.182 0.042", "H -0.382 -2.429 1.147", "H 1.173 -2.157 1.309", "H 2.072 -2.560 -0.522", "H 2.904 -3.302 0.560", "H -2.092 -3.037 -0.184", "H -0.670 -3.059 -0.815"], "intermediate 1": ["F -0.619 1.690 -1.223", "Si -0.483 0.968 0.342", "N -0.475 2.515 1.088", "Si -0.820 4.045 0.356", "N -1.814 -0.064 0.010", "Si -2.774 -0.112 -1.428", "N 1.188 0.316 -0.208", "Si 2.169 1.294 -1.387", "F -0.184 0.181 1.881", "Cl 1.238 -2.464 -1.781", "O 0.399 -2.340 2.144", "O 2.666 -2.531 1.002", "O -0.858 -3.509 0.276", "H -0.362 2.525 2.100", "H 0.206 4.470 -0.629", "H -0.850 5.049 1.452", "H -2.137 4.073 -0.331", "H -2.073 -0.727 0.738", "H -3.480 1.166 -1.702", "H -1.991 -0.460 -2.642", "H -3.798 -1.169 -1.224", "H 1.044 -0.620 -0.662", "H 2.128 2.701 -0.954", "H 1.616 1.083 -2.733", "H 3.543 0.756 -1.291", "H 0.158 -1.372 2.111", "H 1.757 0.099 0.621", "H -0.196 -2.816 1.437", "H 1.359 -2.418 1.762", "H 2.361 -2.602 0.064", "H 3.133 -3.362 1.189", "H -1.748 -3.162 0.107", "H -0.304 -3.204 -0.487"], "saddle 2": ["F -0.416 0.225 -1.162", "Si 0.352 1.075 0.132", "N 0.965 2.232 -0.967", "Si 0.735 2.327 -2.686", "N -1.231 1.116 0.978", "Si -2.677 1.702 0.097", "N 1.383 -0.445 0.438", "Si 3.030 -0.447 -0.361", "F 1.116 1.774 1.475", "Cl 0.934 -3.589 -0.223", "O -1.859 -1.234 1.651", "O 0.202 -2.567 2.656", "O -1.824 -2.241 -0.801", "H 1.527 2.976 -0.557", "H 1.278 1.145 -3.399", "H 1.472 3.531 -3.145", "H -0.691 2.474 -3.068", "H -1.527 -0.108 1.364", "H -2.302 2.768 -0.855", "H -3.288 0.562 -0.615", "H -3.603 2.229 1.123", "H 0.925 -1.329 0.132", "H 2.777 -0.548 -1.808", "H 3.751 -1.617 0.172", "H 3.686 0.817 0.017", "H 1.517 -0.555 1.453", "H -1.135 1.623 1.864", "H -1.100 -1.704 2.114", "H -0.033 -3.272 3.279", "H 0.482 -3.032 1.830", "H -1.005 -2.784 -0.707", "H -1.496 -1.406 -1.183", "H -1.946 -1.698 0.762"], "intermediate 2": ["F 0.473 0.719 -2.026", "Si 0.156 1.101 -0.413", "N 1.104 2.515 -0.434", "Si 1.390 3.651 0.853", "N -1.656 1.023 -0.792", "Si -2.818 1.973 0.243", "N 0.860 -0.530 0.080", "Si 2.613 -0.542 0.568", "F -0.271 1.354 1.220", "Cl -0.797 -2.217 2.226", "O -2.251 -1.677 -0.568", "O 0.571 -4.344 0.363", "O 0.124 -2.632 -1.704", "H 1.548 2.738 -1.325", "H 0.144 4.303 1.321", "H 2.293 4.691 0.301", "H 2.048 3.022 2.024", "H -1.798 1.244 -1.787", "H -2.240 3.309 0.468", "H -4.058 2.059 -0.557", "H -3.038 1.211 1.483", "H 0.727 -1.217 -0.697", "H 3.381 -0.059 -0.594", "H 2.935 -1.942 0.903", "H 2.736 0.351 1.733", "H 0.313 -0.942 0.876", "H -1.934 -0.006 -0.725", "H -1.960 -1.887 0.349", "H 0.128 -3.755 1.020", "H 0.050 -5.161 0.368", "H 0.446 -2.907 -2.575", "H 0.324 -3.374 -1.078", "H -1.543 -2.070 -1.125"], "saddle 3": ["F -0.703 -0.088 -1.278", "Si 0.097 0.803 -0.111", "N 0.807 1.985 -1.117", "Si 1.626 3.441 -0.646", "N -1.597 1.404 0.473", "Si -2.941 1.551 -0.746", "N 1.270 -0.654 0.076", "Si 2.805 -0.557 -0.904", "F 0.698 1.373 1.346", "Cl 0.585 -3.711 -0.676", "O -1.272 -1.079 1.641", "O 0.610 -3.016 2.421", "O -2.370 -2.783 -0.259", "H 0.609 1.900 -2.114", "H 0.772 4.308 0.206", "H 1.967 4.173 -1.890", "H 2.872 3.158 0.108", "H -1.858 0.722 1.207", "H -2.379 2.175 -1.956", "H -3.480 0.202 -0.980", "H -3.950 2.429 -0.116", "H 0.819 -1.558 -0.188", "H 3.540 0.638 -0.456", "H 2.403 -0.493 -2.319", "H 3.555 -1.791 -0.600", "H 1.518 -0.769 1.067", "H -1.466 2.293 0.974", "H -0.600 -1.667 2.050", "H 1.497 -2.697 2.647", "H 0.688 -3.332 1.491", "H -1.485 -3.174 -0.460", "H -2.890 -3.519 0.098", "H -1.747 -1.667 1.010"], "intermediate 3": ["F -0.740 0.136 -1.392", "Si -0.098 0.532 0.120", "N 0.775 1.944 -0.474", "Si 1.779 3.024 0.401", "N -1.718 1.566 0.546", "Si -2.864 1.920 -0.805", "N 1.402 -0.693 -0.195", "Si 1.825 -1.097 -1.904", "F 0.424 0.745 1.708", "Cl 1.391 -3.939 0.652", "O -1.075 -0.926 0.759", "O -0.170 -2.289 2.802", "O -1.331 -3.104 -0.650", "H 0.688 2.135 -1.469", "H 1.060 3.736 1.496", "H 2.299 4.048 -0.543", "H 2.947 2.353 1.038", "H -2.224 1.090 1.304", "H -2.110 2.567 -1.893", "H -3.492 0.649 -1.209", "H -3.884 2.848 -0.267", "H 1.296 -1.597 0.301", "H 1.897 0.155 -2.679", "H 0.804 -2.020 -2.427", "H 3.152 -1.751 -1.874", "H 2.216 -0.254 0.251", "H -1.398 2.450 0.958", "H -0.751 -1.349 1.617", "H 0.442 -1.812 3.385", "H 0.402 -2.883 2.257", "H -0.480 -3.496 -0.334", "H -1.216 -2.993 -1.606", "H -1.251 -1.693 0.125"], "saddle 4": ["F 2.329 -0.429 -0.757", "Si 1.034 0.502 -0.169", "N -0.102 -0.830 -0.424", "Si 0.146 -2.287 -1.291", "N 1.465 0.006 1.672", "Si 2.820 -1.144 1.961", "N 0.772 1.204 -2.007", "Si -0.793 2.006 -2.408", "F 2.083 1.831 0.052", "Cl -0.914 -1.255 3.521", "O -0.303 1.574 0.427", "O -2.188 0.830 1.739", "O -3.712 -0.464 -0.041", "H -1.057 -0.708 -0.097", "H 1.106 -3.233 -0.663", "H 0.644 -2.050 -2.677", "H -1.166 -2.983 -1.394", "H 0.621 -0.392 2.134", "H 2.916 -1.330 3.427", "H 4.067 -0.542 1.454", "H 2.495 -2.423 1.309", "H 0.921 0.413 -2.645", "H -1.903 1.148 -1.965", "H -0.826 2.152 -3.882", "H -0.797 3.336 -1.773", "H 1.547 1.846 -2.212", "H 1.655 0.872 2.192", "H -0.010 2.439 0.755", "H -1.830 0.134 2.367", "H -2.794 0.345 1.109", "H -1.231 1.213 1.075", "H -3.287 -0.362 -0.909", "H -3.709 -1.421 0.121"], "intermediate 4": ["F 2.231 0.315 -1.211", "Si 0.822 0.763 -0.353", "N 0.104 -0.835 -0.677", "Si 0.916 -2.218 -1.287", "N 1.705 0.184 1.315", "Si 2.306 1.434 2.459", "N 0.108 1.543 -2.026", "Si -1.221 0.634 -2.836", "F 1.517 2.311 -0.079", "Cl -0.053 -1.619 3.455", "O -0.618 1.289 0.519", "O -2.086 -0.098 1.941", "O -3.281 -1.742 0.302", "H -0.778 -1.045 -0.217", "H 2.113 -2.621 -0.493", "H 1.377 -2.058 -2.691", "H -0.040 -3.359 -1.253", "H 2.487 -0.421 1.036", "H 2.723 0.734 3.696", "H 1.203 2.365 2.762", "H 3.474 2.109 1.862", "H 0.897 1.647 -2.675", "H -1.769 1.563 -3.858", "H -2.283 0.319 -1.867", "H -0.664 -0.546 -3.518", "H -0.190 2.506 -1.831", "H 1.070 -0.449 1.839", "H -0.590 2.206 0.826", "H -1.441 -0.651 2.503", "H -2.563 -0.745 1.320", "H -1.465 0.523 1.325", "H -3.150 -1.421 -0.606", "H -2.858 -2.616 0.318"], "saddle 5": ["F 1.943 -0.194 -1.096", "Si 0.596 0.359 -0.197", "N -0.182 -1.295 -0.255", "Si 0.558 -2.620 -1.114", "N 1.548 -0.086 1.463", "Si 2.337 1.246 2.384", "N -0.230 0.863 -1.913", "Si 0.105 2.518 -2.554", "F 1.355 1.906 -0.161", "Cl -0.721 -1.931 3.055", "O -0.745 1.032 0.689", "O -2.818 -0.221 1.587", "O -2.776 -1.197 -0.619", "H -0.422 -1.603 0.699", "H 1.903 -3.007 -0.617", "H 0.649 -2.297 -2.558", "H -0.328 -3.805 -0.958", "H 2.252 -0.799 1.234", "H 2.787 0.665 3.671", "H 1.338 2.300 2.636", "H 3.502 1.726 1.619", "H -1.244 0.740 -1.806", "H -0.656 2.635 -3.820", "H 1.548 2.633 -2.827", "H -0.395 3.504 -1.580", "H 0.041 0.168 -2.620", "H 0.875 -0.582 2.081", "H -0.640 1.967 0.909", "H -2.342 -0.866 2.176", "H -2.929 -0.786 0.473", "H -2.060 0.397 1.321", "H -1.721 -1.269 -0.621", "H -3.127 -2.101 -0.680"], "intermediate 5": ["F 1.936 -0.326 -1.082", "Si 0.676 0.366 -0.178", "N -0.195 -1.354 -0.148", "Si 0.606 -2.782 -0.902", "N 1.644 -0.113 1.441", "Si 2.409 1.225 2.386", "N -0.227 0.769 -1.864", "Si -0.197 2.487 -2.433", "F 1.472 1.862 -0.227", "Cl -0.519 -2.057 2.949", "O -0.636 1.006 0.724", "O -2.876 -0.215 1.640", "O -2.844 -0.585 -1.123", "H -0.401 -1.602 0.847", "H 1.896 -3.004 -0.223", "H 0.751 -2.531 -2.348", "H -0.300 -3.929 -0.669", "H 2.374 -0.797 1.203", "H 2.824 0.634 3.678", "H 1.401 2.277 2.604", "H 3.586 1.700 1.637", "H -1.211 0.465 -1.775", "H -1.123 2.556 -3.585", "H 1.178 2.800 -2.860", "H -0.677 3.345 -1.337", "H 0.164 0.176 -2.608", "H 0.997 -0.635 2.070", "H -0.564 1.947 0.934", "H -2.427 -0.935 2.127", "H -3.078 -0.554 -0.166", "H -2.108 0.337 1.352", "H -1.144 -1.242 -0.558", "H -3.386 -1.290 -1.507"], "saddle 6": ["F -0.467 -1.864 2.018", "Si 0.338 -0.454 1.602", "N 0.651 -1.222 -0.084", "Si 0.585 -3.036 -0.251", "N 1.039 1.177 0.893", "Si 1.265 2.563 2.038", "N -2.115 0.025 -0.065", "Si -3.039 -1.069 -1.044", "F 1.727 -0.819 2.366", "Cl 3.401 -0.025 -1.031", "O -0.646 0.492 2.544", "O 1.104 0.726 -3.061", "O -0.438 2.187 -1.343", "H -0.025 -0.802 -0.737", "H 1.161 -3.306 -1.585", "H 1.423 -3.608 0.815", "H -0.823 -3.459 -0.191", "H 1.941 0.973 0.415", "H -0.015 3.285 2.143", "H 2.293 3.426 1.414", "H 1.745 2.048 3.332", "H -1.790 0.887 -0.515", "H -4.243 -0.476 -1.691", "H -2.149 -1.574 -2.122", "H -3.474 -2.193 -0.183", "H -2.524 0.267 0.838", "H 0.433 1.531 0.114", "H -1.292 0.024 3.093", "H 1.868 0.473 -2.491", "H 0.094 1.707 -2.026", "H 0.664 -0.114 -3.266", "H 1.588 -0.899 -0.437", "H -0.282 3.129 -1.505"], "the products' complex": ["F 2.258 -1.280 -2.000", "Si 1.542 -0.461 -0.768", "N 1.175 1.217 -0.873", "Si 2.301 2.526 -0.691", "N -0.184 -0.906 -1.702", "Si -0.494 -0.211 -3.334", "N 0.000 -0.044 2.748", "Si -0.322 1.736 2.489", "F 3.065 -0.120 -0.106", "Cl -2.832 -1.396 2.512", "O 1.105 -1.382 0.538", "O -0.994 -3.062 0.575", "O -2.586 -0.034 -0.329", "H 0.229 1.508 -1.108", "H 2.859 2.651 0.677", "H 3.440 2.419 -1.638", "H 1.550 3.771 -0.998", "H -0.229 -1.930 -1.760", "H -1.535 -1.032 -3.991", "H 0.756 -0.228 -4.115", "H -0.978 1.168 -3.123", "H 0.529 -0.495 1.960", "H 0.995 2.387 2.399", "H -1.082 2.166 3.679", "H -1.107 1.830 1.250", "H 0.521 -0.238 3.613", "H -0.992 -0.644 -1.097", "H 0.332 -2.005 0.492", "H -1.619 -2.634 1.207", "H -0.749 -3.900 0.996", "H -3.324 -0.369 -0.861", "H -2.718 -0.441 0.558", "H -0.911 -0.569 2.805"], "saddle 7": ["F -0.218 0.113 -2.690", "Si -0.350 -0.529 -1.211", "N -0.194 -2.197 -1.371", "Si -0.841 -3.509 -0.420", "N 1.149 0.186 -0.464", "Si 2.758 0.069 -1.345", "N -1.777 0.110 -0.557", "Si -3.184 0.666 -1.448", "F -0.262 -1.232 1.427", "Cl 1.658 3.255 0.119", "O 2.448 1.476 2.592", "O -0.050 0.622 2.858", "O -1.155 2.451 1.296", "H 0.404 -2.497 -2.146", "H -2.116 -3.087 0.198", "H -1.094 -4.631 -1.359", "H 0.094 -3.995 0.622", "H 1.039 1.210 -0.250", "H 3.789 0.366 -0.336", "H 2.840 -1.317 -1.844", "H 2.703 1.056 -2.434", "H -1.993 -0.289 0.361", "H -4.160 1.149 -0.446", "H -3.800 -0.413 -2.261", "H -2.773 1.766 -2.349", "H -1.416 1.817 0.599", "H 1.223 -0.269 0.461", "H 2.320 2.075 1.818", "H 3.055 0.788 2.277", "H 0.919 0.889 2.823", "H -0.163 -0.316 2.181", "H -0.525 1.356 2.357", "H -0.331 2.858 0.940"], "intermediate 6": ["F -0.460 -1.950 -0.362", "Si -0.307 -0.334 -0.948", "N 0.061 -0.892 -2.527", "Si -0.056 -2.508 -3.139", "N 1.152 -0.165 0.224", "Si 2.202 -1.624 0.529", "N -1.871 0.061 -0.306", "Si -3.064 -1.102 0.209", "F -0.023 1.327 -1.398", "Cl 1.034 0.472 3.397", "O 2.307 2.736 1.669", "O -1.395 1.847 1.985", "O 0.111 3.194 0.472", "H 0.277 -0.175 -3.217", "H -1.406 -3.097 -2.950", "H 0.926 -3.438 -2.529", "H 0.219 -2.435 -4.597", "H 1.739 0.621 -0.087", "H 2.447 -2.270 -0.771", "H 3.459 -1.089 1.092", "H 1.515 -2.498 1.490", "H -2.261 0.936 -0.662", "H -2.664 -1.756 1.477", "H -4.318 -0.341 0.446", "H -3.346 -2.156 -0.797", "H 0.109 2.612 -0.333", "H 0.830 0.135 1.171", "H 2.014 2.051 2.321", "H 2.643 3.477 2.198", "H -1.629 1.153 1.325", "H -0.558 2.720 1.127", "H -0.725 1.411 2.567", "H 1.040 3.076 0.921"], "saddle 8": ["F -0.340 -0.314 -1.811", "Si -0.367 -0.903 -0.198", "N -0.285 -2.521 -0.733", "Si -0.292 -3.120 -2.363", "N 1.197 0.088 0.057", "Si 2.579 -0.127 -1.118", "N -1.882 0.011 0.101", "Si -2.961 0.454 -1.250", "F -0.292 -1.329 1.457", "Cl 1.048 3.276 -0.083", "O 2.317 2.120 2.599", "O -0.021 0.881 3.324", "O -1.362 2.093 1.440", "H -0.248 -3.232 -0.003", "H -1.521 -2.746 -3.104", "H 0.874 -2.648 -3.150", "H -0.228 -4.601 -2.271", "H 0.980 1.114 0.020", "H 3.766 0.411 -0.426", "H 2.708 -1.572 -1.374", "H 2.257 0.639 -2.332", "H -2.414 -0.456 0.846", "H -4.250 0.833 -0.623", "H -3.175 -0.682 -2.170", "H -2.390 1.617 -1.957", "H -1.599 1.133 0.771", "H 1.541 -0.060 1.014", "H 2.021 2.544 1.762", "H 3.051 1.543 2.336", "H 0.878 1.241 3.120", "H -0.040 -0.001 2.909", "H -0.888 1.702 2.250", "H -0.662 2.611 0.956"]}, "run_times": ["search by a learned potential (OrbMol-v2) plus a model of solvation (33 atoms): 747 s on 32 vCPUs (Intel Xeon).", "convergence of saddles, with the descents to their ends, by B3LYP-D4 in C-PCM water, in PySCF, 13 runs (33 atoms): 467 to 1,303 s each on 16 vCPUs (AMD EPYC, Intel Xeon).", "relaxation of the lowest candidates by B3LYP-D4 in C-PCM water, in PySCF, 10 runs (33 atoms): 63 to 763 s each on 16 vCPUs (AMD EPYC, Intel Xeon).", "vibrations by B3LYP-D4 in C-PCM water, in PySCF, 16 runs (33 atoms): 943 to 2,161 s each on 32 vCPUs (AMD EPYC, Intel Xeon).", "search by a learned potential (OrbMol-v2) plus a model of solvation, 3 runs (13 to 20 atoms): 138 to 255 s each on 16 vCPUs (AMD EPYC, Intel Xeon).", "relaxation of the lowest candidates by B3LYP-D4 in C-PCM water, in PySCF (20 atoms): 279 s on 8 vCPUs (AMD EPYC).", "vibrations by B3LYP-D4 in C-PCM water, in PySCF, 2 runs (15 to 20 atoms): 170 to 279 s each on 16 vCPUs (AMD EPYC).", "relaxation of the lowest candidates by B3LYP-D4 in C-PCM water, in PySCF, 4 runs (2 to 15 atoms): 12 to 258 s each on 4 vCPUs (AMD EPYC).", "vibrations by B3LYP-D4 in C-PCM water, in PySCF, 3 runs (2 to 13 atoms): 7 to 166 s each on 4 vCPUs (AMD EPYC).", "search by a learned potential (OrbMol-v2) plus a model of solvation, 2 runs (2 to 7 atoms): 11 to 22 s each on 4 vCPUs (AMD EPYC).", "def2-TZVPD single points in PySCF, in four functionals in SMD water, and in ωB97M-V also in C-PCM and a vacuum, 16 runs (33 atoms): 718 to 1,056 s each on 8 vCPUs (AMD EPYC, Intel Xeon).", "def2-TZVPD single points in PySCF, in four functionals in SMD water, and in ωB97M-V also in C-PCM and a vacuum, 5 runs (2 to 20 atoms): 11 to 386 s each on 4 vCPUs (AMD EPYC)."]}